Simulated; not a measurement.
{"series": "Core levels after adsorption of the secondary amines on amorphous HfO₂ with 6.7 OH per nm²", "what_changes": "the alkyl groups", "about": "These values are gathered from the members' own records, and the series may have further members that aren't given here. A pair of members is compared in the methods that have both. The methods disagree on it if two put it in opposite orders, each by more than any stated margin, and it's otherwise too close to tell if one is within that margin. Signs are counted likewise. A percentage is null where the mean size is within the margin. Agreement between methods doesn't show that they're right.", "quantities": [{"quantity": "N 1s binding energy from the clean face's vacuum level, in eV", "methods_and_checks": ["Plane-wave PAW DFT in VASP 6.6.1, as the difference of total energies with and without a core hole, corrected on a surface for the hole's periodic images. Each functional takes the same structure, which r²SCAN+rVV10 in our DFT code relaxed, mostly from a learned potential's proposal. Each element's binding energies are tied to one measured line, so the functionals' agreement on their size shows little, and it's their changes between members that test them. The runs have a frozen core, and on our test molecules r²SCAN's 2p shifts of Al, Si, P and S were on average 6 to 7% larger than all-electron PySCF's, by up to 0.6 eV, and some metals' were off by as large a share or more. A small shift whose initial- and final-state parts nearly cancel can be off by a larger one. A member with unlike atoms of an element gives the sort that its note names. Unless the quantity names an element, that atom can be of another element from one member to the next, as the one that binds comes first. Outside metals each face has its own zero, its vacuum level, so a change of binding energy between faces includes that of their potentials, and spectra wouldn't show it as it stands. Members can differ in their site and coverage, and their own records have the known errors."], "members": [{"member": "HNMe2", "note": "1s of N in HNMe2, bonded to H and 2 C, and to Hf of the surface; its sort is unchecked against measurements", "r²SCAN": 404.76, "HSE06": 404.84, "PBEsol": 404.77}, {"member": "HNEtMe", "note": "1s of N in HNEtMe, bonded to H and 2 C, and to Hf of the surface; its sort is unchecked against measurements", "r²SCAN": 404.5, "HSE06": 404.59, "PBEsol": 404.52}, {"member": "HNEt2", "note": "1s of N in HNEt2, bonded to H and 2 C, and to Hf of the surface; its sort is unchecked against measurements", "r²SCAN": 404.31, "HSE06": 404.4, "PBEsol": 404.33}], "agreement": {"margin": 0.1, "all methods": {"on_each_member's_sign": {"agree": 3, "disagree": 0}, "on_each_pair's_order": {"agree": 3, "disagree": 0}}, "HSE06 against r²SCAN": {"on_each_member's_sign": {"agree": 3, "disagree": 0}, "on_each_pair's_order": {"agree": 3, "disagree": 0}, "mean_difference": 0.0867, "mean_absolute_difference_as_percent_of_the_mean_size": 0.0, "mean_absolute_difference_in_changes_between_members_as_percent_of_their_mean_size": 2.2}, "PBEsol against r²SCAN": {"on_each_member's_sign": {"agree": 3, "disagree": 0}, "on_each_pair's_order": {"agree": 3, "disagree": 0}, "mean_difference": 0.0167, "mean_absolute_difference_as_percent_of_the_mean_size": 0.0, "mean_absolute_difference_in_changes_between_members_as_percent_of_their_mean_size": 2.2}}}, {"quantity": "shift of the named atom's line from the free molecule's, in eV", "methods_and_checks": ["Plane-wave PAW DFT in VASP 6.6.1, as the difference of total energies with and without a core hole, corrected on a surface for the hole's periodic images. Each functional takes the same structure, which r²SCAN+rVV10 in our DFT code relaxed, mostly from a learned potential's proposal. Each element's binding energies are tied to one measured line, so the functionals' agreement on their size shows little, and it's their changes between members that test them. The runs have a frozen core, and on our test molecules r²SCAN's 2p shifts of Al, Si, P and S were on average 6 to 7% larger than all-electron PySCF's, by up to 0.6 eV, and some metals' were off by as large a share or more. A small shift whose initial- and final-state parts nearly cancel can be off by a larger one. A member with unlike atoms of an element gives the sort that its note names. Unless the quantity names an element, that atom can be of another element from one member to the next, as the one that binds comes first. Outside metals each face has its own zero, its vacuum level, so a change of binding energy between faces includes that of their potentials, and spectra wouldn't show it as it stands. Members can differ in their site and coverage, and their own records have the known errors."], "members": [{"member": "HNMe2", "note": "1s of N in HNMe2, bonded to H and 2 C, and to Hf of the surface; counted from free HNMe2's N bonded to H and 2 C; its sort is unchecked against measurements", "r²SCAN": -0.1, "HSE06": -0.03, "PBEsol": -0.19}, {"member": "HNEtMe", "note": "1s of N in HNEtMe, bonded to H and 2 C, and to Hf of the surface; counted from free HNEtMe's N bonded to H and 2 C; its sort is unchecked against measurements", "r²SCAN": -0.14, "HSE06": -0.07, "PBEsol": -0.22}, {"member": "HNEt2", "note": "1s of N in HNEt2, bonded to H and 2 C, and to Hf of the surface; counted from free HNEt2's N bonded to H and 2 C; its sort is unchecked against measurements", "r²SCAN": -0.13, "HSE06": -0.07, "PBEsol": -0.21}], "agreement": {"margin": 0.1, "all methods": {"on_each_member's_sign": {"agree": 0, "disagree": 0, "too_close_to_tell": 3}, "on_each_pair's_order": {"agree": 0, "disagree": 0, "too_close_to_tell": 3}}, "HSE06 against r²SCAN": {"on_each_member's_sign": {"agree": 0, "disagree": 0, "too_close_to_tell": 3}, "on_each_pair's_order": {"agree": 0, "disagree": 0, "too_close_to_tell": 3}, "mean_difference": 0.0667, "mean_absolute_difference_as_percent_of_the_mean_size": 54.1, "mean_absolute_difference_in_changes_between_members_as_percent_of_their_mean_size": null}, "PBEsol against r²SCAN": {"on_each_member's_sign": {"agree": 2, "disagree": 0, "too_close_to_tell": 1}, "on_each_pair's_order": {"agree": 0, "disagree": 0, "too_close_to_tell": 3}, "mean_difference": -0.0833, "mean_absolute_difference_as_percent_of_the_mean_size": 67.6, "mean_absolute_difference_in_changes_between_members_as_percent_of_their_mean_size": null}}}, {"quantity": "C 1s binding energy from the clean face's vacuum level, in eV", "methods_and_checks": ["Plane-wave PAW DFT in VASP 6.6.1, as the difference of total energies with and without a core hole, corrected on a surface for the hole's periodic images. Each functional takes the same structure, which r²SCAN+rVV10 in our DFT code relaxed, mostly from a learned potential's proposal. Each element's binding energies are tied to one measured line, so the functionals' agreement on their size shows little, and it's their changes between members that test them. The runs have a frozen core, and on our test molecules r²SCAN's 2p shifts of Al, Si, P and S were on average 6 to 7% larger than all-electron PySCF's, by up to 0.6 eV, and some metals' were off by as large a share or more. A small shift whose initial- and final-state parts nearly cancel can be off by a larger one. A member with unlike atoms of an element gives the sort that its note names. Unless the quantity names an element, that atom can be of another element from one member to the next, as the one that binds comes first. Outside metals each face has its own zero, its vacuum level, so a change of binding energy between faces includes that of their potentials, and spectra wouldn't show it as it stands. Members can differ in their site and coverage, and their own records have the known errors."], "members": [{"member": "HNMe2", "note": "1s of C in HNMe2, bonded to 3 H and N; its sort is unchecked against measurements", "r²SCAN": 290.77, "HSE06": 290.82, "PBEsol": 290.68}, {"member": "HNEtMe", "note": "1s of C in HNEtMe, bonded to 3 H and N; its sort is unchecked against measurements", "r²SCAN": 290.45, "HSE06": 290.5, "PBEsol": 290.34}, {"member": "HNEt2", "note": "1s of C in HNEt2, bonded to 2 H, N and C; its sort is unchecked against measurements", "r²SCAN": 290.36, "HSE06": 290.43, "PBEsol": 290.29}], "agreement": {"margin": 0.1, "all methods": {"on_each_member's_sign": {"agree": 3, "disagree": 0}, "on_each_pair's_order": {"agree": 2, "disagree": 0, "too_close_to_tell": 1}}, "HSE06 against r²SCAN": {"on_each_member's_sign": {"agree": 3, "disagree": 0}, "on_each_pair's_order": {"agree": 2, "disagree": 0, "too_close_to_tell": 1}, "mean_difference": 0.0567, "mean_absolute_difference_as_percent_of_the_mean_size": 0.0, "mean_absolute_difference_in_changes_between_members_as_percent_of_their_mean_size": 4.9}, "PBEsol against r²SCAN": {"on_each_member's_sign": {"agree": 3, "disagree": 0}, "on_each_pair's_order": {"agree": 2, "disagree": 0, "too_close_to_tell": 1}, "mean_difference": -0.09, "mean_absolute_difference_as_percent_of_the_mean_size": 0.0, "mean_absolute_difference_in_changes_between_members_as_percent_of_their_mean_size": 9.8}}}, {"quantity": "shift from the substrate's own line, of a surface atom that the species has changed, in eV", "methods_and_checks": ["Plane-wave PAW DFT in VASP 6.6.1, as the difference of total energies with and without a core hole, corrected on a surface for the hole's periodic images. Each functional takes the same structure, which r²SCAN+rVV10 in our DFT code relaxed, mostly from a learned potential's proposal. Each element's binding energies are tied to one measured line, so the functionals' agreement on their size shows little, and it's their changes between members that test them. The runs have a frozen core, and on our test molecules r²SCAN's 2p shifts of Al, Si, P and S were on average 6 to 7% larger than all-electron PySCF's, by up to 0.6 eV, and some metals' were off by as large a share or more. A small shift whose initial- and final-state parts nearly cancel can be off by a larger one. A member with unlike atoms of an element gives the sort that its note names. Unless the quantity names an element, that atom can be of another element from one member to the next, as the one that binds comes first. Outside metals each face has its own zero, its vacuum level, so a change of binding energy between faces includes that of their potentials, and spectra wouldn't show it as it stands. Members can differ in their site and coverage, and their own records have the known errors."], "members": [{"member": "HNMe2", "note": "4f7/2 of surface Hf bonded to 6 O, and to N of the species; its sort is unchecked against measurements", "r²SCAN": 0.19, "HSE06": 0.2, "PBEsol": 0.16}, {"member": "HNEtMe", "note": "4f7/2 of surface Hf bonded to 6 O, and to N of the species; its sort is unchecked against measurements", "r²SCAN": 0.21, "HSE06": 0.23, "PBEsol": 0.19}, {"member": "HNEt2", "note": "4f7/2 of surface Hf bonded to 6 O, and to N of the species; its sort is unchecked against measurements", "r²SCAN": 0.21, "HSE06": 0.23, "PBEsol": 0.18}], "agreement": {"margin": 0.1, "all methods": {"on_each_member's_sign": {"agree": 3, "disagree": 0}, "on_each_pair's_order": {"agree": 0, "disagree": 0, "too_close_to_tell": 3}}, "HSE06 against r²SCAN": {"on_each_member's_sign": {"agree": 3, "disagree": 0}, "on_each_pair's_order": {"agree": 0, "disagree": 0, "too_close_to_tell": 3}, "mean_difference": 0.0167, "mean_absolute_difference_as_percent_of_the_mean_size": 8.2, "mean_absolute_difference_in_changes_between_members_as_percent_of_their_mean_size": null}, "PBEsol against r²SCAN": {"on_each_member's_sign": {"agree": 3, "disagree": 0}, "on_each_pair's_order": {"agree": 0, "disagree": 0, "too_close_to_tell": 3}, "mean_difference": -0.0267, "mean_absolute_difference_as_percent_of_the_mean_size": 13.1, "mean_absolute_difference_in_changes_between_members_as_percent_of_their_mean_size": null}}}]}